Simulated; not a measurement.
{"formula": "ScHfAl6", "space_group": "P4/mmm", "property": "orbital make-up of the electronic states", "method": {"name": "r²SCAN, with Löwdin's projections of the states", "program": "our DFT code", "known_error": "In our tests on 61 crystals, our DFT code and VASP agreed within 0.05 eV on a centre and 1 point on a share nine times in ten, but another choice of orbitals often changes a share by 10 to 60% of itself, and typically moves a centre by 0.1 eV, or by 0.3 for an early metal's d and 0.7 for a metal's p."}, "notes": ["Our DFT code projects the states on free atoms' orbitals, made orthogonal by Löwdin's method, and our own script averages over energy, so counts and shares are approximate.", "A shell's centre is the mean energy of the middle 80% of its filled states, over all its element's atoms, and its marks are the means around their 10% and 90% points. Its count includes its share of the bonds, so a formally empty shell has one too.", "Energies are from the Fermi level, and states are counted down to −17 eV. A shell may have gaps between its marks, so its centre is a mean and needn't be a level. Weight in a distant band can pull a mark far out, and the centre too.", "Densities of states are of both spins, and are converged to about 5%, except beside narrow peaks and in dips. Those at the Fermi level are averaged over about 0.1 eV, so beside a steep edge they take in its tail.", "The rest of the states lies in shells that aren't named, such as most elements' outer s, or in no orbital, as between the atoms. Most metals' empty p shells aren't projected on, so their neighbours' counts and shares take in part of that weight.", "The d shell of Sc is wide enough to take in part of the neighbours' states, so its weight in the filled states and at the Fermi level can be too high.", "These states are calculated without spin–orbit coupling, which would split Hf 5d."], "values": {"filled_shells": {"Sc 3d": {"electrons_per_atom": 2.2, "centre_eV": -2.3, "lower_mark_eV": -5.4, "upper_mark_eV": -0.5}, "Hf 5d": {"electrons_per_atom": 3.6, "centre_eV": -2.92, "lower_mark_eV": -6.1, "upper_mark_eV": -0.7}, "Al 3p": {"electrons_per_atom": 2.1, "centre_eV": -4.01, "lower_mark_eV": -8.1, "upper_mark_eV": -1.3}}, "states_at_the_fermi_level_per_eV_per_atom": 0.28, "mean_states_per_eV_per_atom_in_ranges_from_the_fermi_level": {"−1.5 to 0 eV": 0.29, "−0.3 to 0 eV": 0.25, "0 to 0.3 eV": 0.35, "0 to 1.5 eV": 0.52}, "shares_at_the_fermi_level_percent": {"Al 3p": 38, "Hf 5d": 21, "Sc 3d": 19, "the rest": 23}, "states_at_the_fermi_level_per_eV_per_atom_of_its_element": {"Sc 3d": 0.42, "Hf 5d": 0.47, "Al 3p": 0.14}}, "structure": {"cell": {"a": 4.071, "c": 8.151}, "sites": [["Sc", "1a", 0, 0, 0], ["Hf", "1b", 0, 0, 0.5], ["Al", "1c", 0.5, 0.5, 0], ["Al", "1d", 0.5, 0.5, 0.5], ["Al", "4i", 0, 0.5, 0.2501]], "relaxed_in": "r²SCAN", "starting_structure": "a calculated one from the Alexandria database"}, "ground_state": {"method": "r²SCAN", "program": "our DFT code", "energy_above_hull_meV_per_atom": 6, "magnetic_order": "none"}, "notes_on_the_results": {"notes": ["Within 1.5 eV of the Fermi level the density of states, per eV and atom and averaged over about 0.1 eV, is highest (0.65) at +1.35 eV. Within 1.5 eV of the Fermi level it is lowest (0.24) at −0.10 eV."]}, "run_times": {"this_property": ["Our DFT code, r²SCAN single point with density of states (8 atoms, 405 k-points, 2,048-point k-mesh for the density of states): 9 s on 16 vCPUs (AMD EPYC)."]}}